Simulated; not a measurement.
{"formula": "MgScGaO4", "space_group": "Imma", "property": "band gap", "method": {"name": "HSE06, without phonons or spin–orbit coupling, but for the values that name the coupling", "program": "dft"}, "values": {"band_gap_eV": 4.78, "gap_type": "direct", "valence_top_at": "Γ", "conduction_bottom_at": "Γ", "least_direct_gap_eV": 4.78, "band_gap_with_spin_orbit_eV": 4.78}, "structure": {"cell": {"a": 5.943, "b": 6.068, "c": 8.454}, "sites": [["Mg", "4c", 0.25, 0.25, 0.25], ["Sc", "4a", 0, 0, 0], ["Ga", "4e", 0, 0.25, 0.6293], ["O", "8h", 0, 0.007, 0.2468], ["O", "8i", 0.2435, 0.25, 0.0031]], "relaxed_in": "r²SCAN", "starting_structure": "a calculated one from the Alexandria database"}, "ground_state": {"method": "r²SCAN", "program": "dft", "energy_above_hull_meV_per_atom": 36, "band_gap_eV": 3.63, "magnetic_order": "none"}, "notes_on_the_results": {"notes": ["Spin–orbit coupling doesn't change the gap in r²SCAN on this structure, and so is taken not to change HSE06's."], "on_the_method": {"known_error": "In our tests on crystals other than halides to which it gave 4 to 6 eV, HSE06 missed 14 measured band gaps by 0.4 eV on average, nearly always too narrow, and 28 edges of absorption by as much, either way."}}, "run_times": {"this_property": ["HSE06 single point with band energies (14 atoms, 45 k-points, bands at 5 k-points): 14 s on 16 vCPUs (AMD EPYC).", "r²SCAN+SOC single point with band energies (14 atoms, 4×4×4 k-mesh, with a search for the band edges over many further k-points): 10 s on 16 vCPUs (AMD EPYC).", "Together these used 6.4 vCPU-minutes.", "Of these, the runs added for a study of the band edges with spin–orbit coupling (methods run: r²SCAN+SOC) used 2.7 vCPU-minutes.", "A calculation may also rest on runs that weren't added for it."]}}